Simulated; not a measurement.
{"formula": "Hg5Te4S", "space_group": "R3m", "property": "surface energy and work function", "of": {"face": "(1 0 -1 1)", "terminations": ["Hg, with S at 0.18 Å beneath it as cut", "Te, with Hg at 0.20 Å, Te at 0.76 Å, Hg at 0.96 Å and Te at 1.57 Å beneath it as cut"]}, "method": {"name": "r²SCAN+rVV10 on a slab", "program": "dft", "known_error": "In our r²SCAN tests, work functions were 0.2 eV too low on average and up to 0.7 (37 faces of 16 crystals), and five elements' mean surface energies within 21% of measurement; compounds' are untested."}, "notes": ["The surface stress is rough: in our test on one face of a metal, it went from 0.8 to 1.9 N/m with the mesh and the thickness.", "The cut breaks 7.2 Hg–Te (2.80 to 2.81 Å) and 1.2 Hg–S (2.69 Å) bonds per nm², for the two new faces together.", "The slab's two sides differ, so its energy and stress are their means, and any pair of numbers is in the order of the terminations.", "The slab is bare and stoichiometric. A learned potential (PET-OMat) chose its cut and starting positions, from which r²SCAN+rVV10 relaxed it, with its middle held. A reconstruction may have been missed, and no other thickness was tried.", "The values leave out spin–orbit coupling."], "caution": "Some of these results are doubtful; see the notes after them.", "structure": {"cell": {"a": 4.53, "c": 55.433}, "sites": [["Hg", "3a", 0, 0, 0], ["Hg", "3a", 0, 0, 0.1949], ["Hg", "3a", 0, 0, 0.3904], ["Hg", "3a", 0, 0, 0.5973], ["Hg", "3a", 0, 0, 0.7925], ["Te", "3a", 0, 0, 0.1443], ["Te", "3a", 0, 0, 0.5467], ["Te", "3a", 0, 0, 0.742], ["Te", "3a", 0, 0, 0.9489], ["S", "3a", 0, 0, 0.3444]], "relaxed_in": "r²SCAN+rVV10", "starting_structure": "a calculated one from the Alexandria database", "slab": {"atoms": 60, "thickness_A": 11.7, "surface_cell": {"a": 9.06, "b": 18.66, "gamma": 97.0}}}, "values": {"mean_surface_energy_J_per_m2": 0.3, "work_function_eV": null, "mean_tensile_surface_stress_averaged_over_directions_N_per_m": 0.1, "outer_atoms_move_out_from_slab_middle_A": [{"Hg": -1.2}, {"Te": 0.05}]}, "ground_state": {"method": "r²SCAN+rVV10", "program": "dft", "energy_above_hull_meV_per_atom": 34, "magnetic_order": "none"}, "notes_on_the_results": {"notes": ["The crystal has next to no gap, but the slab has one of 0.68 eV, and its Fermi level is taken at the middle of that. So its levels are unreliable, and aren't given as values.", "Relaxing forms new Hg–Te bonds of 2.88 Å in place of severed ones.", "It moves Hg atoms by up to 2.3 Å, so the values are of a face that has rearranged, and may no longer end as it was cut.", "The atoms of so soft a crystal can stay where the learned potential left them, with forces under the limit, so the outer atoms' moves are unsure.", "Another cut of this face gives 0.32 J/m², as the mean of its two sides.", "The remaining notes are on the crystal's structure and ground state.", "The ground state's bands, in r²SCAN+rVV10, touch or overlap only slightly, and that functional can close a real gap."]}, "run_times": {"this_property": ["The learned potential PET-OMat, first guess at the structure, which DFT may not use (10 atoms): 7 s on 4 vCPUs (AMD EPYC).", "The learned potential PET-OMat, screening and relaxations of candidate slabs, 3 runs (at most 112 atoms): from 25 s (1 face) to 6.3 min (14 faces) on 16 vCPUs (AMD EPYC), summing to 8.9 min.", "r²SCAN+rVV10 relaxation in a fixed cell, 4 runs (cell with vacuum): from 15 s (10 atoms, 64 k-points, 5 steps) to 10 min (60 atoms, 8 k-points, 15 steps) on 16 vCPUs (AMD EPYC), summing to 19 min.", "r²SCAN+rVV10 single point, 6 runs: from 41 s (10 atoms, 576 k-points) to 4.1 min (60 atoms, 18 k-points, cell with vacuum) on 16 vCPUs (AMD EPYC), summing to 15 min.", "r²SCAN+rVV10 single point (10 atoms, 144 k-points, cell with vacuum): 36 s on 4 vCPUs (AMD EPYC).", "r²SCAN+rVV10 single point with band energies, 3 runs (cell with vacuum): from 4.4 min (50 atoms, 21 k-points, bands at 11 k-points) to 5.5 min (60 atoms, 18 k-points, bands at 10 k-points) on 16 vCPUs (AMD EPYC), summing to 15 min.", "Together these used 15 vCPU-hours.", "These runs were for 4 cuts of its faces together."]}}